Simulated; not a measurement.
{"series": "Core levels of the products of the adsorption of CF on the metals, nitrides and oxides that meet in selective deposition", "what_changes": "the surface", "about": "These values are gathered from the members' own records, and the series may have further members that aren't given here. A pair of members is compared in the methods that have both. The methods disagree on it if two put it in opposite orders, each by more than any stated margin, and it's otherwise too close to tell if one is within that margin. Signs are counted likewise. A percentage is null where the mean size is within the margin. Agreement between methods doesn't show that they're right.", "quantities": [{"quantity": "F 1s binding energy from the Fermi level, in eV", "methods_and_checks": ["Plane-wave PAW DFT in VASP 6.6.1, as the difference of total energies with and without a core hole, corrected on a surface for the hole's periodic images. Each functional takes the same structure, which r²SCAN+rVV10 in our DFT code relaxed, mostly from a learned potential's proposal. Each element's binding energies are tied to one measured line, so the functionals' agreement on their size shows little, and it's their changes between members that test them. The runs have a frozen core, and on our test molecules r²SCAN's 2p shifts of Al, Si, P and S were on average 6 to 7% larger than all-electron PySCF's, by up to 0.6 eV, and some metals' were off by as large a share or more. A small shift whose initial- and final-state parts nearly cancel can be off by a larger one. A member with unlike atoms of an element gives the sort that its note names. Unless the quantity names an element, that atom can be of another element from one member to the next, as the one that binds comes first. Outside metals each face has its own zero, its vacuum level, so a change of binding energy between faces includes that of their potentials, and spectra wouldn't show it as it stands. Members can differ in their site and coverage, and their own records have the known errors."], "members": [{"member": "Ru(0001), with a quarter layer of O in hcp hollows (2×2)", "note": "1s of F, bonded to 3 Ru of the surface; its sort is unchecked against measurements", "r²SCAN": 683.04, "RPBE": 683.08, "PBEsol": 683.19}, {"member": "bare TiN(100)", "note": "1s of F, bonded to Ti of the surface; its sort is unchecked against measurements", "r²SCAN": 683.98, "RPBE": 683.91, "PBEsol": 683.92}], "agreement": {"margin": 0.1, "all methods": {"on_each_member's_sign": {"agree": 2, "disagree": 0}, "on_each_pair's_order": {"agree": 1, "disagree": 0}}, "RPBE against r²SCAN": {"on_each_member's_sign": {"agree": 2, "disagree": 0}, "on_each_pair's_order": {"agree": 1, "disagree": 0}, "mean_difference": -0.015, "mean_absolute_difference_as_percent_of_the_mean_size": 0.0, "mean_absolute_difference_in_changes_between_members_as_percent_of_their_mean_size": 11.7}, "PBEsol against r²SCAN": {"on_each_member's_sign": {"agree": 2, "disagree": 0}, "on_each_pair's_order": {"agree": 1, "disagree": 0}, "mean_difference": 0.045, "mean_absolute_difference_as_percent_of_the_mean_size": 0.0, "mean_absolute_difference_in_changes_between_members_as_percent_of_their_mean_size": 22.3}}}, {"quantity": "C 1s binding energy from the Fermi level, in eV", "methods_and_checks": ["Plane-wave PAW DFT in VASP 6.6.1, as the difference of total energies with and without a core hole, corrected on a surface for the hole's periodic images. Each functional takes the same structure, which r²SCAN+rVV10 in our DFT code relaxed, mostly from a learned potential's proposal. Each element's binding energies are tied to one measured line, so the functionals' agreement on their size shows little, and it's their changes between members that test them. The runs have a frozen core, and on our test molecules r²SCAN's 2p shifts of Al, Si, P and S were on average 6 to 7% larger than all-electron PySCF's, by up to 0.6 eV, and some metals' were off by as large a share or more. A small shift whose initial- and final-state parts nearly cancel can be off by a larger one. A member with unlike atoms of an element gives the sort that its note names. Unless the quantity names an element, that atom can be of another element from one member to the next, as the one that binds comes first. Outside metals each face has its own zero, its vacuum level, so a change of binding energy between faces includes that of their potentials, and spectra wouldn't show it as it stands. Members can differ in their site and coverage, and their own records have the known errors."], "members": [{"member": "Ru(0001), with a quarter layer of O in hcp hollows (2×2)", "note": "1s of C, bonded to O and Ru of the surface; its sort is unchecked against measurements", "r²SCAN": 285.59, "RPBE": 285.44, "PBEsol": 285.64}, {"member": "bare TiN(100)", "note": "1s of C, bonded to N and 4 Ti of the surface; its sort is unchecked against measurements", "r²SCAN": 283.26, "RPBE": 283.29, "PBEsol": 283.54}], "agreement": {"margin": 0.1, "all methods": {"on_each_member's_sign": {"agree": 2, "disagree": 0}, "on_each_pair's_order": {"agree": 1, "disagree": 0}}, "RPBE against r²SCAN": {"on_each_member's_sign": {"agree": 2, "disagree": 0}, "on_each_pair's_order": {"agree": 1, "disagree": 0}, "mean_difference": -0.06, "mean_absolute_difference_as_percent_of_the_mean_size": 0.0, "mean_absolute_difference_in_changes_between_members_as_percent_of_their_mean_size": 7.7}, "PBEsol against r²SCAN": {"on_each_member's_sign": {"agree": 2, "disagree": 0}, "on_each_pair's_order": {"agree": 1, "disagree": 0}, "mean_difference": 0.165, "mean_absolute_difference_as_percent_of_the_mean_size": 0.1, "mean_absolute_difference_in_changes_between_members_as_percent_of_their_mean_size": 9.9}}}, {"quantity": "shift from the substrate's own line, of a surface atom that the species has changed, in eV", "methods_and_checks": ["Plane-wave PAW DFT in VASP 6.6.1, as the difference of total energies with and without a core hole, corrected on a surface for the hole's periodic images. Each functional takes the same structure, which r²SCAN+rVV10 in our DFT code relaxed, mostly from a learned potential's proposal. Each element's binding energies are tied to one measured line, so the functionals' agreement on their size shows little, and it's their changes between members that test them. The runs have a frozen core, and on our test molecules r²SCAN's 2p shifts of Al, Si, P and S were on average 6 to 7% larger than all-electron PySCF's, by up to 0.6 eV, and some metals' were off by as large a share or more. A small shift whose initial- and final-state parts nearly cancel can be off by a larger one. A member with unlike atoms of an element gives the sort that its note names. Unless the quantity names an element, that atom can be of another element from one member to the next, as the one that binds comes first. Outside metals each face has its own zero, its vacuum level, so a change of binding energy between faces includes that of their potentials, and spectra wouldn't show it as it stands. Members can differ in their site and coverage, and their own records have the known errors."], "members": [{"member": "Ru(0001), with a quarter layer of O in hcp hollows (2×2)", "note": "3d5/2 of surface Ru bonded to 9 Ru, and to C of the species; its sort is unchecked against measurements", "r²SCAN": -0.16, "RPBE": -0.15, "PBEsol": -0.17}, {"member": "bare TiN(100)", "note": "2p3/2 of surface Ti bonded to 5 N, and to F of the species; its sort is unchecked against measurements", "r²SCAN": 0.88, "RPBE": 0.78, "PBEsol": 0.77}], "agreement": {"margin": 0.1, "all methods": {"on_each_member's_sign": {"agree": 2, "disagree": 0}, "on_each_pair's_order": {"agree": 1, "disagree": 0}}, "RPBE against r²SCAN": {"on_each_member's_sign": {"agree": 2, "disagree": 0}, "on_each_pair's_order": {"agree": 1, "disagree": 0}, "mean_difference": -0.045, "mean_absolute_difference_as_percent_of_the_mean_size": 10.6, "mean_absolute_difference_in_changes_between_members_as_percent_of_their_mean_size": 10.6}, "PBEsol against r²SCAN": {"on_each_member's_sign": {"agree": 2, "disagree": 0}, "on_each_pair's_order": {"agree": 1, "disagree": 0}, "mean_difference": -0.06, "mean_absolute_difference_as_percent_of_the_mean_size": 11.5, "mean_absolute_difference_in_changes_between_members_as_percent_of_their_mean_size": 9.6}}}]}